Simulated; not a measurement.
{"formula": "Cs2Zn3S4", "space_group": "Ibam", "property": "large polarons", "method": {"name": "r²SCAN+rVV10, by Fröhlich's model and Feynman's solution of it, from the band masses, the Born charges and the vibrations at Γ, with the response to a field in r²SCAN", "program": "dft", "known_error": "In our tests on six simple semiconductors and halides, the electrons' coupling lay within 20% of the value that follows from measurements in five (listed by Devreese, arXiv:cond-mat/0004497) and was half of it in CuCl (whose measured phonon we took from memory), and holes, edges of d or f bands and compounds of Pb, Bi or Po weren't tested."}, "notes": ["Masses are in electron masses, at the polar phonons' energy from each band edge, and α is the Fröhlich coupling. The model leaves out short-range forces, which can trap a carrier whatever its α.", "Here k is in the reciprocal vectors of the cell that is given.", "The remaining notes are on the crystal's structure and ground state.", "The gap in r²SCAN+rVV10 is typically 20 to 30% too narrow, by our tests."], "caution": "Some of these results are doubtful; see the notes after them.", "values": {"electron_frohlich_coupling": null, "electron_polaron_binding_meV": null, "electron_polaron_mass_m_e": null, "hole_frohlich_coupling": 2.91, "hole_polaron_binding_meV": 86, "hole_polaron_mass_m_e": 3.2, "mean_longitudinal_polar_phonon_meV": 28}, "structure": {"cell": {"a": 5.785, "b": 11.265, "c": 13.848}, "sites": [["Cs", "8j", 0.2337, 0.3796, 0], ["Zn", "4a", 0, 0, 0.25], ["Zn", "8g", 0, 0.2743, 0.25], ["S", "16k", 0.2213, 0.1329, 0.1561]], "relaxed_in": "r²SCAN+rVV10", "starting_structure": "a calculated one from the Materials Project"}, "ground_state": {"method": "r²SCAN+rVV10", "program": "dft", "energy_above_hull_meV_per_atom": 0, "magnetic_order": "none"}, "notes_on_the_results": {"notes": ["ε∞ is 4.40 and ε₀ is 8.64, and 1/ε∞ − 1/ε₀, as a mean over directions, is 0.111. The longitudinal polar modes that screen most lie between 12 and 41 meV. One mean stands for them only roughly.", "Electrons, at Γ: the conductivity mass is 0.27, and α uses ⟨√m⟩² = 0.27. Summed over the polar modes, α is 1.31, and with a mean phonon of 28 meV the length √(ħ/2mω) is 22.3 Å. The polaron is bound by 37.8 meV, and its mass is 0.35. None of these numbers for the electrons counts as a value, since in r²SCAN+rVV10 another valley at the zone-boundary point k = (0, 0, 1), or a flat stretch of the band, lies within 0.05 eV of their edge, and the model leaves that out.", "Holes, at Γ: the conductivity mass is 1.7, and α uses ⟨√m⟩² = 1.3, over 2 bands. Summed over the polar modes, α is 2.91, and with a mean phonon of 28 meV the length √(ħ/2mω) is 10.0 Å. The polaron is bound by 86.0 meV, and its mass is 3.2. The bands' mixing, which is left out, would make the polaron heavier. By direction and band, the masses run from about 0.42 to 2.3 or more, so one mass stands for them only roughly.", "Each band within 0.12 eV of an edge is calculated out to 0.4 Å⁻¹ from it, and interpolated smoothly between the calculated directions. The conductivity mass is from the carriers' mean squared speed in those bands, by Boltzmann's weights. Their kT is set to two fifths of the phonons' energy, so that a parabolic band's current would be carried at that energy.", "For the coupling and the range of masses, a band is taken as a parabola in each direction, which understates α and the polaron's mass where it flattens further out. Where it doesn't reach the phonons' energy, the parabola is fitted where it comes nearest to that, and is rough. In the coupling, a split-off band counts by its Boltzmann factor at 300 K, or is left out if it's over 0.04 eV away and flat in some direction. A polaron's mass is the conductivity mass times the factor that Feynman's whole solution gives for the ellipsoid that best fits its band."]}, "run_times": {"this_property": ["r²SCAN+rVV10 finite-difference Γ-point phonons with their ground state (18 atoms, 24 k-points): 1.9 min on 16 vCPUs (Intel Xeon).", "r²SCAN DFPT permittivity and Born charges with their ground state (18 atoms, 24 k-points, further k-points of its own for the field's response): 26 s on 16 vCPUs (AMD EPYC).", "r²SCAN+rVV10 single point with band energies (18 atoms, 24 k-points, bands at 56 k-points): 16 s on 16 vCPUs (Intel Xeon).", "r²SCAN+rVV10 single point with band energies, 4 runs (18 atoms, 24 k-points): from 19 s (bands at 12 k-points) to 22 s (bands at 11 k-points) on 4 vCPUs (Intel Xeon), summing to 81 s.", "Together these used 46 vCPU-minutes."]}}